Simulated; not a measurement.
{"formula": "Sc3Pd2Si4", "space_group": "C2/m", "property": "plasma frequency and Fermi velocity", "method": {"name": "r²SCAN", "program": "The DFT code and BoltzTraP2 26.3.1", "known_error": "In our tests on 28 metals, its plasma frequencies missed the measured ones by 13% in the median and were mostly too high, most of all in the magnets Fe and FeSn, at 1.7 and 2.6 times the measured."}, "notes": ["BoltzTraP2 interpolated the bands from 404 irreducible k-points. The sums over the Fermi surface are at 300 K, without spin–orbit coupling. The plasma frequency is Drude's, unscreened. All electrons are taken to have one mean free path λ, which isn't calculated. Correlations that make electrons heavier are left out."], "structure": {"cell": {"a": 10.244, "b": 4.008, "c": 7.79, "beta": 109.06}, "sites": [["Sc", "2a", 0, 0, 0], ["Sc", "4i", 0.3761, 0, 0.3049], ["Pd", "4i", 0.3178, 0, 0.6501], ["Si", "4i", 0.0756, 0, 0.4099], ["Si", "4i", 0.2816, 0, 0.9369]], "relaxed_in": "r²SCAN", "starting_structure": "a calculated one from the Open Quantum Materials Database"}, "values": {"plasma_frequency_eV": 3.04, "rms_fermi_velocity_1e5_m_per_s": 4.25, "resistivity_times_mean_free_path_1e-16_ohm_m2": 24.0, "lowest_plasma_frequency_eV": 2.14, "highest_plasma_frequency_eV": 3.52, "resistivity_times_mean_free_path_along_best_axis_1e-16_ohm_m2": 18.4, "resistivity_times_mean_free_path_along_worst_axis_1e-16_ohm_m2": 42.5}, "ground_state": {"method": "r²SCAN", "program": "dft", "energy_above_hull_meV_per_atom": 45, "magnetic_order": "none"}, "notes_on_the_results": {"notes": ["The plasma frequency is 3.52 eV along a, 3.28 along b and 2.14 normal to the ab plane, with a root mean square of 3.04. On their own k-mesh, these sums have 0.33 states per eV and atom at the Fermi level.", "The resistivity times λ is 18.4 × 10⁻¹⁶ Ω m² along a, 21.2 along b and 42.5 normal to the ab plane, with a harmonic mean of 24.0."]}, "run_times": {"this_property": ["r²SCAN single point with band energies, 3 runs (9 atoms, 288 k-points): from 10 s (bands at 134 k-points) to 12 s (bands at 320 k-points) on 16 vCPUs (AMD EPYC), summing to 34 s.", "BoltzTraP2, band interpolation and Boltzmann transport, 2 runs (9 atoms, 6 bands): 3 s (134 irreducible k-points) and 3 s (404 irreducible k-points) on 4 vCPUs (AMD EPYC).", "Together these used 9.5 vCPU-minutes."]}}